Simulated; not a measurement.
{"formula": "RbK4Pu3O12", "space_group": "Im-3m", "property": "band gap", "method": {"name": "HSE06, without phonons or spin–orbit coupling", "program": "dft", "known_error": "We have no test on such magnets, and in our tests on four magnetic dioxides of actinides HSE06 missed the measured gap by 0.3 eV on average."}, "notes": ["The least direct gap is taken within one spin.", "HSE06's band edges were sought on its k-mesh, at points where the ground state's bands lie at or near their edges, and where its own levels pointed to a narrower gap. So a place that symmetry doesn't fix is usually taken from those bands, and is only rough.", "HSE06 with spin–orbit coupling isn't set up here for magnets.", "Spin–orbit coupling, which is left out, splits a partly filled f shell, and may change this gap markedly.", "Coordinates of k are in the reciprocal axes of the conventional cell.", "The remaining notes are on the crystal's structure and ground state.", "A partly filled 5f shell has several states in r²SCAN, and a calculation can end in one that is up to 0.1 eV per atom above the lowest, with another gap and another ranking of the magnetic orders.", "r²SCAN puts the filled 5f levels of plutonium too high and the empty ones too low, so the real gap may be much wider than r²SCAN's, as it was by 1.5 to 2 eV in our tests of three dioxides.", "The ground state's two gaps alone don't show whether spin–orbit coupling has inverted the bands.", "r²SCAN can choose the wrong magnetic order, or give one to a crystal that really has none."], "caution": "The crystal's structure or ground state is in some doubt; see the notes after the results.", "values": {"band_gap_eV": 2.23, "gap_type": "indirect", "valence_top_at": "P", "conduction_bottom_at": "Γ", "least_direct_gap_eV": 2.51, "least_direct_gap_at": "near k = (0.33, 0.33, 0)", "band_gap_with_spin_orbit_eV": null}, "structure": {"cell": {"a": 8.736}, "sites": [["Rb", "2a", 0, 0, 0], ["K", "8c", 0.25, 0.25, 0.25], ["Pu", "6b", 0, 0.5, 0.5], ["O", "12d", 0.25, 0, 0.5], ["O", "12e", 0.2919, 0, 0]], "relaxed_in": "r²SCAN", "starting_structure": "a calculated one from the Alexandria database"}, "ground_state": {"method": "r²SCAN", "program": "dft", "energy_above_hull_meV_per_atom": 29, "band_gap_eV": 0.33, "band_gap_with_spin_orbit_eV": 0.18, "magnetic_order": "ferrimagnetic"}, "notes_on_the_results": {"notes": ["Both edges belong to the majority spin.", "The remaining notes are on the crystal's structure and ground state.", "The ground state's moments on plutonium are the spins alone, without the orbital moments that spin–orbit coupling brings. The real moments on plutonium, and their order, may be quite different, or they may vanish.", "A distortion to a lower symmetry shifts atoms by up to 0.08 Å, which is averaged out in the structure that is given."]}, "run_times": {"this_property": ["HSE06 single point with band energies, 2 runs (20 atoms, 3×3×3 k-mesh, bands at 5 k-points, spin-polarised): 3.9 to 4.3 min each on 16 vCPUs (Intel Xeon).", "PBEsol+U single point, 2 runs (20 atoms, 2×2×2 k-mesh, spin-polarised): 14 to 15 s each on 4 vCPUs (Intel Xeon).", "PBEsol+U search for the lowest filling of the orbitals (20 atoms, 2×2×2 k-mesh, spin-polarised, light settings): 78 s on 4 vCPUs (Intel Xeon).", "Together these used 2.3 vCPU-hours."]}}